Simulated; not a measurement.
{"formula": "La4MgAg3", "space_group": "Pmmm", "property": "optical response and colour of a metal", "method": {"name": "r²SCAN", "program": "dft", "known_error": "In our tests on 21 metals, its reflectance near 633 nm missed the measured one by 4 percentage points in the median, but by 19 to 28 in copper, TiN and AuAl₂, and in an earlier test by 38 in VN."}, "notes": ["The spectrum is that of independent particles, without local fields or spin–orbit coupling. The free electrons' damping isn't calculated, but taken as 0.1 eV. The transitions between bands are smeared by 0.1 eV, and their lifetimes, which would smooth peaks and dips, are left out.", "A reflectance is a flat surface's at normal incidence, and the colour is that of its mirror reflection in daylight. They and ε are means over polarisations. The film is free-standing and has that mean ε, and the sunlight is AM1.5G. The sphere is far smaller than the wavelength, and a value for a range is a mean over photon energy. The dip is the lowest clear local minimum from 390 to 750 nm, and its place is only rough.", "r²SCAN puts the filled d bands of Ag too high, so any transitions from them begin too low, in a true metal by some tenths of an eV. r²SCAN misplaces the f levels of La, so the transitions from or to them are unreliable.", "The lowest plasmon is taken as the first energy at which ε₁ rises through zero with an ε₂ under 2, or under 5 if that zero is sharp. The strongest peak of energy loss can lie far higher. Over 8 eV ε₁ often grazes zero, so the plasmon can be many eV wide, and another zero could have counted. Its energy hasn't been tested against measurement."], "structure": {"cell": {"a": 3.908, "b": 5.416, "c": 10.809}, "sites": [["La", "1a", 0, 0, 0], ["La", "1c", 0, 0, 0.5], ["La", "2r", 0, 0.5, 0.2616], ["Mg", "1f", 0.5, 0.5, 0], ["Ag", "1h", 0.5, 0.5, 0.5], ["Ag", "2s", 0.5, 0, 0.2379]], "relaxed_in": "r²SCAN", "starting_structure": "a calculated one from the Alexandria database"}, "values": {"unscreened_plasma_energy_of_free_electrons_eV": 3.62, "least_unscreened_plasma_energy_over_polarisations_eV": 3.28, "polarisation_of_plasmon_and_onset": "along a", "lowest_plasmon_eV": 10.76, "interband_onset_eV": null, "reflectance_percent": {"450 nm": 47, "550 nm": 56, "633 nm": 55, "650 nm": 56}, "permittivity_at_633_nm": {"ε1": -4.3, "ε2": 14}, "dip_in_reflectance": {"wavelength_nm": 600, "reflectance_percent": 53}, "interband_ε2": {"0.5 eV": 70, "0.75 eV": 37, "1 eV": 24, "1.25 eV": 23, "1.5 eV": 20, "2 eV": 13, "3 eV": 8.3, "5 eV": 4.2}, "plasmonic_quality_−ε1/ε2_at_633_nm": 0.32, "colour_CIELAB": {"L*": 79, "a*": -5, "b*": 7, "C*": 9}, "sunlight_absorbed_by_an_opaque_piece_percent": 40, "daylight_through_a_10_nm_film_percent": 32, "width_of_hyperbolic_range_eV": 0.0, "absorption_of_a_small_sphere_in_water_um2_per_um3": {"400 to 700 nm": 25, "700 to 1350 nm": 6.6}, "mean_interband_ε2_from_800_to_2500_nm": 31}, "ground_state": {"method": "r²SCAN", "program": "dft", "energy_above_hull_meV_per_atom": 21, "magnetic_order": "none"}, "notes_on_the_results": {"notes": ["The free electrons' plasma energy is 3.62 eV (3.9 along a, 3.7 along b and 3.3 along c). The plasmon is given for light polarised along a, where the crystal conducts best. That polarisation's ε₁ first rises through zero at 4.84 eV, but with an ε₂ of 4.1 that is too damped to count as a plasmon. With such a loss a zero counts only if its width is under a fifth of its energy, and this one's width is 1.68 eV. The lowest zero that is sharp, or has little loss, is the plasmon at 10.76 eV.", "Up to 8 eV, the mean ε₂ of the transitions between bands has a local peak of 6.3 at 5.4 eV. For light polarised along a, the ε₂ of the transitions between bands is already over 1 at 0.3 eV, the lowest energy that is looked at, so no onset is given. A clear window, in which it stays under 1 just above the plasmon, is looked for only where the plasmon lies under 5 eV.", "Between 0.5 and 5 eV, a small sphere of it in water absorbs with its most prominent peak at 4.56 eV, where its cross-section for each volume is 83 μm² per μm³ and ε is −1.2 + 4.7i. The sphere's plasmon needs ε₁ near −3.5 and a small ε₂.", "From 5.36 eV to 5.44 eV, ε₁ is negative for one polarisation and positive for another. But to count as hyperbolic it has to be larger in size than ε₂ in both, and no such range is 0.05 eV wide. Within that stretch it comes nearest at 5.39 eV, where ε is 0.26 + 6.2i along a, −0.29 + 6.6i along b and −0.04 + 6.1i along c."]}, "run_times": {"this_property": ["r²SCAN single point with independent-particle optics (8 atoms, 252 k-points, 126-point k-mesh for the optics, 169 bands, k·p interpolation between the k-points): 2.1 min on 4 vCPUs (AMD EPYC)."]}}